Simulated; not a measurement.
{"formula": "Sc2FeSi2", "space_group": "Immm", "property": "band gap", "method": {"name": "HSE06, without phonons or spin–orbit coupling", "program": "dft", "known_error": "In our tests HSE06 closed several narrow gaps, of up to 0.3 eV, and an optical one of 0.75 eV. A zero can also be false where the real crystal has a lower symmetry."}, "notes": ["The remaining notes are on the crystal's structure and ground state.", "r²SCAN puts the magnetic metals Cr, Fe and Co too low in energy beside many of their compounds, so one that has been made can seem unstable, most of all where that element is among its competing phases.", "r²SCAN can give a metal moments that are too large, or that the real one lacks, and can choose the wrong order."], "values": {"band_gap_eV": 0.0}, "structure": {"cell": {"a": 3.896, "b": 5.055, "c": 8.283}, "sites": [["Sc", "4i", 0, 0, 0.3], ["Fe", "2b", 0, 0.5, 0.5], ["Si", "4g", 0, 0.2546, 0]], "relaxed_in": "r²SCAN", "starting_structure": "a calculated one from the Alexandria database"}, "ground_state": {"method": "r²SCAN", "program": "dft", "energy_above_hull_meV_per_atom": 50, "band_gap_eV": 0.0, "magnetic_order": "antiferromagnetic"}, "notes_on_the_results": {"notes": ["The remaining notes are on the crystal's structure and ground state.", "The crystal lies 50 meV per atom above another structure of this formula, one from the Materials Project in space group C2/m."]}, "run_times": {"this_property": ["HSE06 single point with band energies (10 atoms, 120 k-points, bands at 9 k-points, spin-polarised): 51 s on 16 vCPUs (AMD EPYC).", "HSE06 single point (10 atoms, 120 k-points, spin-polarised): 44 s on 16 vCPUs (Intel Xeon).", "Together these used 25 vCPU-minutes."]}}